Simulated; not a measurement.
{"formula": "Ta5Nb2W5", "space_group": "C2/m", "property": "optical response and colour of a metal", "method": {"name": "r²SCAN", "program": "dft", "known_error": "In our tests on 21 metals, its reflectance near 633 nm missed the measured one by 4 percentage points in the median, but by 19 to 28 in copper, TiN and AuAl₂, and in an earlier test by 38 in VN."}, "notes": ["The spectrum is that of independent particles, without local fields or spin–orbit coupling. The free electrons' damping isn't calculated, but taken as 0.1 eV. The transitions between bands are smeared by 0.1 eV, and their lifetimes, which would smooth peaks and dips, are left out.", "A reflectance is a flat surface's at normal incidence, and the colour is that of its mirror reflection in daylight. They and ε are means over polarisations. The film is free-standing and has that mean ε, and the sunlight is AM1.5G. The sphere is far smaller than the wavelength, and a value for a range is a mean over photon energy.", "The lowest plasmon is taken as the first energy at which ε₁ rises through zero with an ε₂ under 2, or under 5 if that zero is sharp. The strongest peak of energy loss can lie far higher. Over 8 eV ε₁ often grazes zero, so the plasmon can be many eV wide, and another zero could have counted. Its energy hasn't been tested against measurement."], "values": {"unscreened_plasma_energy_of_free_electrons_eV": 6.08, "least_unscreened_plasma_energy_over_polarisations_eV": 5.8, "polarisation_of_plasmon_and_onset": "none, as they are those of the mean ε", "lowest_plasmon_eV": 23.65, "interband_onset_eV": null, "reflectance_percent": {"450 nm": 51, "550 nm": 54, "633 nm": 56, "650 nm": 56}, "permittivity_at_633_nm": {"ε1": -0.96, "ε2": 21}, "interband_ε2": {"0.5 eV": 89, "0.75 eV": 37, "1 eV": 22, "1.25 eV": 18, "1.5 eV": 19, "2 eV": 21, "3 eV": 19, "5 eV": 18}, "plasmonic_quality_−ε1/ε2_at_633_nm": 0.05, "colour_CIELAB": {"L*": 78, "a*": 1, "b*": 2, "C*": 3}, "sunlight_absorbed_by_an_opaque_piece_percent": 35, "daylight_through_a_10_nm_film_percent": 21, "width_of_hyperbolic_range_eV": 0.0, "absorption_of_a_small_sphere_in_water_um2_per_um3": {"400 to 700 nm": 12, "700 to 1350 nm": 5.1}, "mean_interband_ε2_from_800_to_2500_nm": 30}, "structure": {"cell": {"a": 9.705, "b": 4.572, "c": 9.742, "beta": 109.64}, "sites": [["Ta", "2a", 0, 0, 0], ["Ta", "4i", 0.1647, 0, 0.5028], ["Ta", "4i", 0.2517, 0, 0.2501], ["Nb", "4i", 0.0815, 0, 0.7534], ["W", "2d", 0, 0.5, 0.5], ["W", "4i", 0.3319, 0, 0.9969], ["W", "4i", 0.4193, 0, 0.7525]], "relaxed_in": "r²SCAN", "starting_structure": "a calculated one from the Alexandria database"}, "ground_state": {"method": "r²SCAN", "program": "dft", "energy_above_hull_meV_per_atom": 30, "magnetic_order": "none"}, "notes_on_the_results": {"notes": ["The free electrons' plasma energy is 6.08 eV (6.2 along b, 6.2 at 8° from c and 5.8 nearly perpendicular to the bc plane). The mean ε₁ first rises through zero at 2.24 eV, but with an ε₂ of 21 that is too damped to count as a plasmon. The lowest zero that is sharp, or has little loss, is the plasmon at 23.65 eV.", "Up to 8 eV, the mean ε₂ of the transitions between bands has a local peak of 21 at 5.4 eV. It is already over 1 at 0.3 eV, the lowest energy that is looked at, so no onset is given. A clear window, in which it stays under 1 just above the plasmon, is looked for only where the plasmon lies under 5 eV.", "Between 0.5 and 5 eV, a small sphere of it in water absorbs with its most prominent peak at 4.20 eV, where its cross-section for each volume is 30 μm² per μm³ and ε is 1.0 + 13i for the polarisation that absorbs most. The sphere's plasmon needs ε₁ near −3.5 and a small ε₂.", "From 2.12 eV to 2.33 eV, ε₁ is negative for one polarisation and positive for another, and that is the widest of several such stretches. But to count as hyperbolic it has to be larger in size than ε₂ in both, and no such range is 0.05 eV wide. Within that stretch it comes nearest at 2.24 eV, where ε is −0.32 + 20i at 6° from a and 0.32 + 20i nearly perpendicular to the ab plane."]}, "run_times": {"this_property": ["r²SCAN single point with independent-particle optics (12 atoms, 300 k-points, 204 bands, k·p interpolation between the k-points): 1.7 min on 16 vCPUs (AMD EPYC)."]}}